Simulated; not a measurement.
{"formula": "KTlHgCl4", "space_group": "P2_1/m", "property": "Bader charges", "method": {"name": "r²SCAN+rVV10, with Bader's analysis of the density", "program": "our DFT code", "known_error": "In our tests on over 100 crystals, our DFT code's and VASP's mean charges of an element differed by 0.01 e in the median, and by about 0.3 e at most, in perchlorates, where our DFT code's match a calculation with all the electrons."}, "notes": ["A Bader charge is not an oxidation state: in a salt it's usually smaller, and in an alloy it also counts how the atoms share the space.", "Our own script averages the atoms' charges, and gives any maximum of the density on a bond between two like atoms of a non-metal or metalloid to those atoms.", "The values leave out spin–orbit coupling.", "The remaining notes are on the crystal's structure and ground state.", "Without spin–orbit coupling, the gap in r²SCAN+rVV10 of a halide of Tl or Pb is typically about 10% too narrow."], "structure": {"cell": {"a": 7.294, "b": 6.996, "c": 8.583, "beta": 108.2}, "sites": [["K", "2e", 0.2238, 0.25, 0.061], ["Tl", "2e", 0.2446, 0.25, 0.5588], ["Hg", "2e", 0.7571, 0.25, 0.1989], ["Cl", "2e", 0.5612, 0.25, 0.9031], ["Cl", "2e", 0.5707, 0.25, 0.3929], ["Cl", "4f", -0.0106, 0.011, 0.7483]], "relaxed_in": "r²SCAN+rVV10", "starting_structure": "a calculated one from the Alexandria database"}, "values": {"mean_charges_e": {"K": 0.87, "Tl": 0.78, "Hg": 0.82, "Cl": -0.62}, "mean_basin_volumes_Å3": {"K": 21.2, "Tl": 30.8, "Hg": 23.4, "Cl": 33.1}}, "ground_state": {"method": "r²SCAN+rVV10", "program": "our DFT code", "energy_above_hull_meV_per_atom": 50, "magnetic_order": "none"}, "run_times": {"this_property": ["Our DFT code, r²SCAN+rVV10 single point with Bader charges (14 atoms, 96 k-points): 10 s on 16 vCPUs (Intel Xeon)."]}}